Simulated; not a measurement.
{"material": "amorphous SiO₂/largely crystalline HfO₂ with an oxide layer of 75% Zr and 25% B", "family": "dipole layers between amorphous silica and largely crystalline hafnia", "design": {"dopant": "B", "codopant": "Zr", "share": 75}, "added_cations_1e14_per_cm2": {"B": 1.81, "Zr": 5.44}, "method": "Learned potentials made this structure. NEP89 quenched the two films, and PET-MAD relaxed them, and then, with every mass set to 25 u, melted the middle of the stack at 5000 K, held it at 3200 K for 4.5 ps, cooled it to 1400 K in 9 ps and then to 100 K, and relaxed it. r²SCAN at 500 eV (PAW, Γ point, dipole correction) then relaxed it for up to 12 steps, towards 0.12 eV/Å. Atoms tagged 0 stayed where the potentials put them, and those tagged 2 moved as one body. The undoped stacks' and crystalline oxides' values were calculated beforehand in the DFT code, with the same PAW files. A threshold shift is the vacuum step of a blank, which is the same stack with a layer of HfO₂, less this stack's.", "check_against_measurements": "This method missed its check: for six elements, differences between mean shifts were 0.32 V off, where 0.25 was allowed and predicting no change gives 0.44. That supports a large change's direction, and not its size. The other quantities are unchecked. No measured shift was compared for B. No measured shift was compared for Zr.", "limits": "There is no silicon channel, gate metal or fixed charge, and the layer was put at the interface by hand. The potentials have no explicit long-range electrostatics. PET-MAD's energies favour large dipoles more than r²SCAN's do, so it probably exaggerates differences between layers. The slab's free faces can set its gap. The melt's height is fixed by an assumed volume for each oxide, which the added thickness mostly repeats.", "note": "This is one small glass. Its step scatters from glass to glass by 0.6 to 1.2 V, depending on the layer, so only the mean of many is a prediction. A state's shares are as the DFT code divides it among the atoms, and another division would give other shares.", "zero_of_the_shifts": "The blank only adds HfO₂ to HfO₂, which should shift nothing, yet its vacuum step lies 0.26 ± 0.05 V from that of the stack with no layer, for an unknown cause. So the zero of these shifts is unsure by about that much, and those from the blank were mostly more negative than the measured ones. This layer's mean shift is negative from the blank and positive from the stack with no layer, so the calculation doesn't show which way it moves a threshold.", "threshold_shift_of_all_cells_V": {"mean": -0.106, "standard_error": 0.074, "cells": 128, "mean_from_the_stack_with_no_layer": 0.158}, "r2SCAN": {"vacuum_step_hafnia_less_silica_eV": -1.255, "slab_gap_eV": 3.794, "highest_filled_state_shares": {"O": 0.95, "Si": 0.0, "Hf": 0.05, "Zr": 0.0, "B": 0.0}, "lowest_empty_state_shares": {"O": 0.35, "Si": 0.0, "Hf": 0.17, "Zr": 0.47, "B": 0.0}, "threshold_shift_V": -0.39, "largest_force_left_eV_per_angstrom": 0.095, "dopants": {"B": {"effective_coordination_number": 2.94, "oxygen_bond_angstrom": 1.368, "share_of_its_oxygens_on_Si": 0.33, "share_of_its_oxygens_on_Hf": 0.33}, "Zr": {"effective_coordination_number": 4.94, "oxygen_bond_angstrom": 2.045, "share_of_its_oxygens_on_Si": 0.34, "share_of_its_oxygens_on_Hf": 0.69}}, "Si_O_Si_bridges": 41, "oxygens_on_one_Si": 15, "O_O_bonds": 0}, "structure_from_the_learned_potentials": {"cell_angstrom": [10.5, 10.5, 29.0], "elements": "O Si Si O O Si Si O O Si O O Si O O O O O Si O O O O O O O O O Si O O Si O O O Si Si O O O Si O O O Si O O Si O O Si Si Si O Si O O O O Si O O Si Si Si O Si Si O O O O O O Hf O Hf Hf O O O O Hf Hf O Hf O O O O O O Hf Hf O O Hf Hf O O Hf O O Hf Hf O O O O Hf Hf O O Hf O O Hf O O O O O Hf O O Hf O Hf O Hf O O O O Hf O O O Hf O O O O Hf O O O Zr B O O B O O Zr Zr O O Zr O Zr O O O O O Zr", "tags": "01110100000101101000111101010101000000001111011110100011100101011101100111221122212122111222121122112212222111121121112212121211122222121122112111111111111111111111111", "positions_angstrom": [[0.079, 10.281, 7.654], [6.951, 4.11, 14.777], [7.315, 6.4, 9.329], [1.084, 3.796, 9.865], [1.404, 2.57, 7.45], [7.373, 4.071, 8.719], [5.028, 10.358, 7.018], [2.867, 2.865, 5.34], [10.083, 4.404, 7.674], [9.795, 4.608, 6.062], [2.537, 8.238, 8.423], [8.355, 3.163, 9.613], [1.362, 2.436, 5.829], [9.036, 8.691, 12.113], [4.187, 8.084, 10.338], [9.0, 10.304, 5.495], [8.6, 6.919, 10.177], [5.268, 10.115, 8.598], [1.043, 3.939, 8.25], [8.203, 4.44, 5.711], [8.537, 9.396, 9.488], [3.751, 6.246, 12.151], [9.869, 1.073, 9.852], [0.285, 8.572, 10.14], [4.459, 1.349, 6.715], [8.292, 7.558, 15.009], [0.972, 0.906, 5.438], [6.368, 7.682, 9.076], [0.024, 10.211, 6.017], [10.355, 7.266, 13.744], [4.045, 9.175, 6.485], [3.488, 6.046, 13.724], [6.815, 3.069, 7.494], [0.403, 8.743, 5.495], [2.076, 5.134, 7.855], [9.358, 0.05, 8.706], [3.682, 5.298, 8.077], [0.218, 3.483, 5.302], [10.279, 6.094, 5.613], [7.656, 1.917, 5.376], [3.458, 6.657, 10.614], [8.796, 5.609, 12.573], [0.814, 5.025, 12.354], [2.157, 2.764, 12.107], [0.621, 7.326, 6.236], [4.004, 5.466, 9.648], [8.074, 3.049, 15.316], [5.465, 8.886, 9.709], [6.09, 9.613, 11.003], [2.228, 7.192, 6.025], [9.004, 8.505, 13.776], [4.264, 2.882, 6.186], [7.805, 0.562, 6.24], [8.265, 0.832, 7.785], [8.992, 2.149, 10.698], [6.614, 4.999, 9.914], [7.814, 5.532, 8.02], [6.435, 10.212, 6.236], [4.238, 3.925, 7.444], [10.201, 5.665, 13.364], [4.31, 6.599, 7.324], [1.865, 6.698, 10.247], [3.308, 7.849, 7.034], [0.925, 3.63, 11.486], [1.184, 7.692, 9.128], [7.864, 1.447, 11.617], [7.058, 3.302, 5.924], [9.223, 8.368, 10.555], [10.062, 9.538, 14.52], [5.545, 3.432, 5.307], [0.199, 7.421, 7.82], [5.024, 1.462, 12.836], [9.766, 7.176, 19.94], [0.194, 2.051, 15.735], [4.13, 3.763, 22.172], [0.248, 3.765, 23.647], [3.455, 9.028, 19.448], [10.132, 8.997, 19.168], [5.545, 5.518, 21.689], [3.016, 5.512, 21.884], [2.69, 0.261, 23.695], [4.426, 9.351, 17.73], [6.794, 2.012, 23.273], [0.051, 5.418, 19.411], [8.267, 5.513, 21.885], [6.794, 9.011, 23.273], [1.97, 5.68, 19.049], [4.063, 0.277, 20.117], [1.929, 9.637, 15.871], [7.939, 7.261, 23.696], [5.499, 3.766, 23.645], [5.543, 2.015, 21.687], [9.749, 3.797, 16.394], [1.545, 9.01, 23.274], [5.472, 3.443, 17.722], [9.546, 3.837, 20.094], [1.544, 5.511, 23.275], [4.131, 7.263, 22.174], [8.563, 2.695, 17.807], [0.473, 0.791, 17.99], [1.544, 2.012, 23.273], [0.249, 0.265, 23.646], [5.612, 3.222, 15.163], [9.382, 3.762, 22.173], [9.381, 7.264, 22.173], [0.248, 7.267, 23.649], [0.294, 2.016, 21.689], [3.016, 1.49, 15.158], [1.595, 8.891, 19.153], [10.058, 0.099, 16.222], [5.187, 5.58, 19.52], [3.017, 9.012, 21.885], [9.528, 5.57, 17.554], [4.485, 4.666, 16.202], [7.94, 0.261, 23.695], [10.199, 4.887, 14.794], [6.797, 2.145, 16.829], [4.325, 3.82, 20.051], [2.689, 7.259, 23.697], [3.016, 2.014, 21.884], [6.838, 5.961, 18.614], [8.266, 9.013, 21.884], [1.916, 2.212, 16.947], [2.69, 3.762, 23.698], [9.356, 0.205, 19.984], [9.38, 0.263, 22.171], [6.421, 1.097, 18.666], [4.759, 2.001, 19.316], [8.015, 8.526, 18.436], [4.13, 0.263, 22.172], [5.498, 0.267, 23.645], [0.296, 5.517, 21.69], [8.267, 2.014, 21.883], [5.498, 7.266, 23.648], [3.895, 10.225, 15.876], [0.295, 9.016, 21.689], [3.425, 1.455, 17.928], [0.58, 3.421, 18.032], [6.795, 5.511, 23.274], [5.545, 9.016, 21.69], [4.272, 7.289, 20.04], [5.734, 0.581, 16.169], [7.94, 3.761, 23.697], [7.899, 6.84, 17.186], [1.933, 6.792, 16.948], [10.01, 2.882, 11.714], [10.204, 8.697, 17.104], [6.62, 9.725, 17.683], [7.46, 5.693, 12.816], [6.87, 4.49, 13.24], [3.443, 4.44, 14.073], [2.573, 6.113, 17.919], [4.722, 6.315, 14.805], [6.958, 5.327, 15.869], [9.842, 2.027, 19.232], [6.198, 7.854, 14.503], [4.687, 9.205, 14.413], [6.739, 6.823, 12.816], [6.573, 0.266, 12.453], [3.99, 5.907, 17.811], [3.529, 2.507, 13.502], [2.307, 6.971, 14.241], [6.32, 8.037, 16.544], [8.172, 0.295, 16.732], [2.756, 3.926, 16.539], [7.459, 9.482, 13.788], [1.074, 7.892, 15.509]]}, "structure_after_r2SCAN": {"cell_angstrom": [10.5, 10.5, 29.0], "elements": "O Si Si O O Si Si O O Si O O Si O O O O O Si O O O O O O O O O Si O O Si O O O Si Si O O O Si O O O Si O O Si O O Si Si Si O Si O O O O Si O O Si Si Si O Si Si O O O O O O Hf O Hf Hf O O O O Hf Hf O Hf O O O O O O Hf Hf O O Hf Hf O O Hf O O Hf Hf O O O O Hf Hf O O Hf O O Hf O O O O O Hf O O Hf O Hf O Hf O O O O Hf O O O Hf O O O O Hf O O O Zr B O O B O O Zr Zr O O Zr O Zr O O O O O Zr", "tags": "01110100000101101000111101010101000000001111011110100011100101011101100111221122212122111222121122112212222111121121112212121211122222121122112111111111111111111111111", "positions_angstrom": [[0.079, 10.281, 7.654], [6.756, 4.073, 14.559], [7.309, 6.384, 9.288], [1.051, 3.774, 9.844], [1.404, 2.57, 7.45], [7.382, 4.061, 8.714], [5.028, 10.358, 7.018], [2.867, 2.865, 5.34], [10.083, 4.404, 7.674], [9.795, 4.608, 6.062], [2.537, 8.238, 8.423], [8.371, 3.155, 9.601], [1.362, 2.436, 5.829], [8.9, 8.717, 12.004], [4.189, 8.082, 10.297], [9.0, 10.304, 5.495], [8.615, 6.89, 10.107], [5.268, 10.115, 8.598], [1.043, 3.939, 8.25], [8.203, 4.44, 5.711], [8.529, 9.357, 9.395], [3.74, 6.249, 12.087], [9.859, 1.04, 9.875], [0.277, 8.576, 10.139], [4.459, 1.349, 6.715], [8.15, 7.484, 14.854], [0.972, 0.906, 5.438], [6.366, 7.664, 9.028], [0.024, 10.211, 6.017], [10.18, 7.222, 13.559], [4.045, 9.175, 6.485], [3.332, 6.07, 13.62], [6.815, 3.069, 7.494], [0.403, 8.743, 5.495], [2.076, 5.134, 7.855], [9.358, 0.05, 8.706], [3.682, 5.298, 8.077], [0.218, 3.483, 5.302], [10.279, 6.094, 5.613], [7.656, 1.917, 5.376], [3.449, 6.665, 10.566], [8.671, 5.471, 12.406], [0.744, 5.036, 12.25], [2.145, 2.776, 12.034], [0.621, 7.326, 6.236], [4.011, 5.456, 9.64], [7.879, 3.019, 15.102], [5.474, 8.869, 9.675], [6.124, 9.564, 10.963], [2.228, 7.192, 6.025], [8.86, 8.459, 13.651], [4.264, 2.882, 6.186], [7.805, 0.562, 6.24], [8.265, 0.832, 7.785], [8.979, 2.133, 10.697], [6.616, 4.989, 9.899], [7.806, 5.513, 7.99], [6.435, 10.212, 6.236], [4.238, 3.925, 7.444], [10.061, 5.619, 13.21], [4.31, 6.599, 7.324], [1.856, 6.695, 10.218], [3.308, 7.849, 7.034], [0.892, 3.614, 11.452], [1.177, 7.702, 9.12], [7.836, 1.441, 11.592], [7.058, 3.302, 5.924], [9.198, 8.351, 10.481], [9.936, 9.483, 14.375], [5.545, 3.432, 5.307], [0.199, 7.421, 7.82], [4.985, 1.447, 12.686], [9.485, 7.113, 19.679], [0.032, 2.009, 15.526], [3.759, 3.716, 21.89], [-0.122, 3.719, 23.364], [3.244, 8.976, 19.162], [9.922, 8.944, 18.987], [5.175, 5.471, 21.407], [2.645, 5.466, 21.602], [2.319, 0.215, 23.412], [4.259, 9.307, 17.477], [6.423, 1.965, 22.99], [-0.201, 5.357, 19.172], [7.896, 5.467, 21.602], [6.424, 8.965, 22.99], [1.72, 5.632, 18.827], [3.745, 0.253, 19.847], [1.796, 9.612, 15.679], [7.568, 7.215, 23.414], [5.128, 3.719, 23.362], [5.172, 1.969, 21.405], [9.563, 3.736, 16.193], [1.174, 8.964, 22.992], [5.292, 3.436, 17.517], [9.233, 3.796, 19.827], [1.174, 5.465, 22.993], [3.761, 7.217, 21.891], [8.387, 2.635, 17.585], [0.336, 0.758, 17.792], [1.174, 1.966, 22.99], [-0.122, 0.219, 23.364], [5.401, 3.194, 14.925], [9.011, 3.716, 21.89], [9.01, 7.218, 21.89], [-0.123, 7.221, 23.366], [-0.077, 1.97, 21.407], [2.885, 1.467, 14.939], [1.384, 8.814, 18.925], [9.886, 0.077, 16.051], [4.918, 5.522, 19.277], [2.646, 8.965, 21.602], [9.304, 5.506, 17.336], [4.297, 4.656, 16.026], [7.569, 0.215, 23.413], [10.061, 4.85, 14.632], [6.616, 2.123, 16.64], [4.005, 3.766, 19.774], [2.319, 7.213, 23.415], [2.645, 1.968, 21.601], [6.567, 5.949, 18.376], [7.896, 8.967, 21.602], [1.749, 2.164, 16.725], [2.32, 3.715, 23.416], [9.093, 0.17, 19.722], [9.01, 0.217, 21.889], [6.21, 1.069, 18.448], [4.534, 1.95, 19.088], [7.832, 8.495, 18.214], [3.759, 0.217, 21.889], [5.127, 0.22, 23.363], [-0.075, 5.471, 21.408], [7.896, 1.967, 21.6], [5.127, 7.22, 23.366], [3.752, 10.2, 15.643], [-0.076, 8.97, 21.406], [3.296, 1.384, 17.623], [0.393, 3.381, 17.838], [6.424, 5.465, 22.992], [5.174, 8.969, 21.407], [3.987, 7.225, 19.783], [5.596, 0.558, 15.931], [7.57, 3.715, 23.415], [7.708, 6.802, 17.002], [1.69, 6.72, 16.718], [9.996, 2.846, 11.722], [10.041, 8.687, 16.926], [6.448, 9.7, 17.461], [7.332, 5.623, 12.614], [6.67, 4.452, 13.021], [3.266, 4.476, 13.988], [2.327, 6.058, 17.698], [4.544, 6.355, 14.705], [6.759, 5.294, 15.635], [9.679, 1.983, 19.033], [6.054, 7.806, 14.308], [4.592, 9.202, 14.18], [6.668, 6.791, 12.628], [6.529, 0.259, 12.398], [3.743, 5.886, 17.593], [3.542, 2.529, 13.394], [2.142, 7.022, 14.032], [6.161, 8.012, 16.33], [8.004, 0.264, 16.545], [2.582, 3.878, 16.38], [7.358, 9.443, 13.723], [0.891, 7.892, 15.32]]}, "run_times": ["melt and quench of 2 cells with the learned potential PET-MAD, 64 runs (167 atoms): 2,121 to 6,222 s each on 4 vCPUs (AMD EPYC, Intel Xeon).", "r²SCAN relaxation, 128 runs (167 atoms): 126 to 1,137 s each on 16 vCPUs (AMD EPYC, Intel Xeon).", "HSE06 single point, 4 runs (167 atoms): 639 to 1,405 s each on 16 vCPUs (AMD EPYC, Intel Xeon)."]}